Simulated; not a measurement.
{"formula": "RbZnCrCl6", "space_group": "P312", "property": "magnetic ordering temperature, exchange couplings and magnons", "method": {"name": "r²SCAN+U+rVV10 (U = 1 eV on Cr) fit to collinear orders' energies, with a classical Monte Carlo", "program": "The DFT code and UppASD 6.0.2", "known_error": "On oxides and fluorides with a U it was mostly too low, and came within a quarter of the measured ordering temperature for 7 of 9 in our first test but only 1 of 11 in a second, where it gave 0.1 to 2 times the measured one, and it was far too high for a ferromagnetic iodide."}, "notes": ["These values belong to the calculated collinear order, which may well not be the real one, and another order would have others.", "The couplings are from the energies of collinear orders, with the relaxed crystal held. 10 runs were made, in cells of up to 36 atoms. The k-meshes have 12 to 32 points.", "The model leaves out anisotropy, which can hold a collinear order against a small gain.", "The Curie–Weiss temperature is much rougher than an ordering temperature, and can have the wrong sign where couplings compete.", "A coupling's neighbours are the number of such pairs that an atom of its first site has, on average.", "With the same couplings, quantum spins S would have mean-field and Curie–Weiss temperatures (S + 1)/S times as large as these classical ones.", "With a U the couplings and magnons may still be too strong. Classical spins order too low, which can hide that in the temperature.", "The remaining notes are on the crystal's structure and ground state.", "In our tests on five chlorides and bromides, the gap in r²SCAN with a U was up to 1.5 eV too narrow.", "r²SCAN+U+rVV10 can choose the wrong magnetic order, or give one to a crystal that really has none."], "caution": "Some of these results are doubtful; see the notes after them.", "structure": {"cell": {"a": 6.214, "c": 7.309}, "sites": [["Rb", "1a", 0, 0, 0], ["Zn", "1d", "1/3", "2/3", 0.5], ["Cr", "1f", "2/3", "1/3", 0.5], ["Cl", "6l", 0.3709, 0.011, 0.3138]], "relaxed_in": "r²SCAN+U+rVV10 (U = 1 eV on Cr)", "starting_structure": "a calculated one from the Alexandria database"}, "values": {"curie_temperature_K": null, "mean_field_temperature_K": null, "curie_weiss_temperature_K": -1.6, "model_keeps_the_order": false, "magnon_bandwidth_meV": null, "mean_spins_with_what_they_induce_μB": {"Cr": 3.0}, "chief_couplings": [{"pair": "Cr–Cr", "distance_Å": 6.21, "neighbours": 6, "J_meV": -0.06}, {"pair": "Cr–Cr", "distance_Å": 7.31, "neighbours": 2, "J_meV": -0.01}]}, "ground_state": {"method": "r²SCAN+U+rVV10", "program": "dft", "energy_above_hull_meV_per_atom": 37, "magnetic_order": "ferromagnetic", "kind_of_order_is_decided_in_this_method": false}, "notes_on_the_results": {"notes": ["They are fitted to E = −Σ J e·e over pairs of unit vectors, so a positive J favours parallel spins. There are 2 couplings, out to 7.3 Å, which take in those of longer bonds. The fit misses the energies by 0.00 meV per spin, where those energies span 0.28 meV per spin. One of the orders lies 0.27 meV per spin below the calculated order.", "All of one atom's couplings add up to: Cr −0.40 meV.", "Cooled in UppASD, the model ends in a spiral with a period of about 7.9 Å, 0.31 meV per spin below this order. In that state the Cr–Cr pairs at 6.21 Å that are parallel in this order have a mean cosine of −0.50, and the Cr–Cr pairs at 7.31 Å that are parallel in this order have a mean cosine of −1.00.", "In a classical Monte Carlo (UppASD) the cooled state orders at 0.38 K, against 0.81 K in mean field. Since that state isn't the collinear order that was calculated, neither of its temperatures is given as a value.", "The remaining notes are on the crystal's structure and ground state.", "The magnetic order is undecided, since the lowest states are too close to rank with confidence.", "The gap depends on the order: in r²SCAN+U+rVV10 and on the same k-points, another state, with opposed spins and no net moment, has a gap that is 0.08 eV wider."]}, "run_times": {"this_property": ["r²SCAN+U+rVV10 single point, 8 runs (spin-polarised): from 9 s (18 atoms, 24 k-points) to 34 s (36 atoms, 15 k-points) on 16 vCPUs (Intel Xeon), summing to 2.3 min.", "r²SCAN+U+rVV10 single point, 2 runs (18 atoms, 32 k-points, spin-polarised): 24 to 36 s each on 4 vCPUs (Intel Xeon).", "UppASD, classical Heisenberg Monte Carlo temperature scan with the model's ground state (1 spin and 4 couplings per cell, supercells of some thousands of spins): 18 s on 16 vCPUs (Intel Xeon).", "Together these used 46 vCPU-minutes."]}}